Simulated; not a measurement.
{"molecule": "RhMe(CO)4", "what": "The cross section and rate for the ionisation of tetracarbonyl(methyl)rhodium by electrons, with its polarisability, in the gas", "formula": "C5H3O4Rh", "ligands": {"Me": "methyl", "CO": "carbonyl"}, "about": "Each species is calculated as one molecule in vacuum, in its lowest form found. Molecules are chosen to fill series, and some have never been made.", "series": ["The ions of MMe(CO)4, in the gas", "The ions of Rh(CO)4X, in the gas", "The ions of RhMe(CO)ₙ, in the gas"], "method": {"structure": "The lowest form found of the neutral, a singlet, from starts that the learned potential OrbMol-v2 proposed. It was relaxed in ωB97X-D3(BJ), in PySCF.", "cross_section": "The binary-encounter-Bethe (BEB) model of Kim and Rudd (Phys. Rev. A 50, 3954), a formula with no fitted constant, on the binding and kinetic energies of Hartree–Fock orbitals from PySCF 2.15.1. Those are in def2-TZVP. The level with the largest share (99%) of the orbital that ωB97X-D3(BJ)'s ion lacks is moved to ωB97M-V's vertical ionisation energy, as is any that lies above that, and the others keep Hartree–Fock's energies, which are often too deep. The rates depend strongly on those levels, so they're rougher than the peak. It's the total over all the ions that a collision gives, but leaves out excitation followed by autoionisation. Orbitals of like energies are listed together. Atoms beyond Ne have that basis uncontracted, and SBKJC core potentials, after Huo and Kim (Chem. Phys. Lett. 319, 576). Ionisation from those cores is left out.", "on_G₀W₀'s_levels": "The same sum, on ωB97X-D3(BJ)'s orbitals in that basis, with their binding energies from PySCF's G₀W₀ (density-fitted, by analytic continuation), and with no level moved. Each estimates a band of the photoelectron spectrum, without spin–orbit coupling, though beyond about 20 eV a real band often breaks up into satellites. Levels that DFT puts deeper than 40 eV only keep DFT's energies, and are marked so. A level's make-up is Löwdin's, in the free atoms' orbitals.", "dipole_and_polarisability": "ωB97M-V without its VV10 term, in PySCF, with all electrons in x2c-TZVPPall and diffuse functions. The polarisability is the electronic part alone, from the dipole in small static fields."}, "checks_against_measurements": ["On 1 measured peak cross section of a transition metal's compound, BEB on Hartree–Fock's levels is off by 0.30 Å² (2.0%), but that is too few to judge. BEB on G₀W₀'s levels is off by 9.7%.", "The rates, and the cross sections away from the peak, aren't checked.", "On 23 measured first photoelectron bands of transition metals' compounds (mostly closed shells), G₀W₀ is off by a mean of 0.25 eV (2.6%) and at most 0.7 eV, which passes the limit of 5% that was set beforehand. Their deeper levels aren't checked.", "On 16 measured polarisabilities (of hydrides, halides, three metallocenes and OsO4), ωB97M-V is off by a mean of 0.31 Å³ (3.6%), which passes the limit of 6% that was set beforehand, as do its trends. It had no case like this one, so this counts as unchecked."], "vertical_ionisation_energy_eV": {"ωB97M-V": 8.67, "PBE0-D3(BJ)": 8.77, "r²SCAN-D4": 8.85, "B2GP-PLYP-D3(BJ)": 9.01}, "Hartree–Fock_orbitals_[binding_eV,kinetic_eV,electrons]": [[9.9, 60.7, 4, "moved to the ionisation energy"], [10.7, 38.6, 2], [12.5, 66.2, 4], [14.8, 34.1, 4], [17.6, 52.9, 12], [18.2, 52.0, 10], [19.1, 46.9, 2], [22.2, 69.2, 6], [22.8, 66.3, 2], [24.8, 33.1, 2], [41.5, 77.9, 8], [65.6, 64.9, 6], [103.1, 43.3, 2], [309.2, 436.2, 10], [562.5, 794.4, 8]], "BEB_cross_section_Å²": {"10 eV": 0.32, "12 eV": 0.935, "15 eV": 2.13, "20 eV": 4.83, "30 eV": 10.5, "50 eV": 16.0, "70 eV": 17.7, "100 eV": 18.1, "200 eV": 15.4, "500 eV": 9.57, "1000 eV": 5.94}, "its_peak": {"eV": 90, "Å²": 18.1}, "BEB_rate_coefficient_for_Maxwellian_electrons_m³_per_s": {"kT = 2 eV": {"value": 4.8e-16, "with_the_methods'_highest_and_lowest_ionisation_energies": [4e-16, 4.8e-16]}, "kT = 3 eV": {"value": 3.3e-15, "with_the_methods'_highest_and_lowest_ionisation_energies": [2.9e-15, 3.3e-15]}, "kT = 5 eV": {"value": 2e-14, "with_the_methods'_highest_and_lowest_ionisation_energies": [1.9e-14, 2e-14]}, "kT = 10 eV": {"value": 1.1e-13, "with_the_methods'_highest_and_lowest_ionisation_energies": [1e-13, 1.1e-13]}}, "on_G₀W₀'s_levels": {"G₀W₀_levels_[binding_eV,kinetic_eV,electrons,make-up]": [[8.7, 61.1, 4, "51% Rh 4d"], [10.3, 42.3, 2, "61% C 2p"], [10.4, 67.4, 4, "76% Rh 4d"], [13.8, 33.6, 4, "48% C 2p, 31% H 1s"], [15.5, 54.9, 4, "43% O 2p, 26% C 2p"], [16.0, 56.1, 2, "26% Rh 4d, 26% O 2p"], [16.1, 53.7, 12, "59% O 2p, 29% C 2p"], [16.6, 51.5, 6, "52% O 2p, 31% C 2p"], [19.1, 69.0, 6, "50% O 2p, 21% C 2s"], [19.6, 62.1, 2, "39% O 2p, 27% C 2s"], [21.9, 34.0, 2, "51% C 2s, 38% H 1s"], [35.2, 79.0, 8, "57% O 2s"], [57.9, 65.3, 6, "98% Rh 4p", "DFT's"], [91.3, 44.0, 2, "95% Rh 4s", "DFT's"], [282.7, 435.4, 10, "99% C 1s", "DFT's"], [525.7, 793.7, 8, "100% O 1s", "DFT's"]], "BEB_cross_section_Å²": {"10 eV": 0.3, "12 eV": 1.21, "15 eV": 2.73, "20 eV": 6.57, "30 eV": 13.2, "50 eV": 19.1, "70 eV": 20.9, "100 eV": 21.1, "200 eV": 17.7, "500 eV": 10.9, "1000 eV": 6.72}, "its_peak": {"eV": 86, "Å²": 21.2}, "BEB_rate_coefficient_for_Maxwellian_electrons_m³_per_s": {"kT = 2 eV": 5.9e-16, "kT = 3 eV": 4.2e-15, "kT = 5 eV": 2.6e-14, "kT = 10 eV": 1.3e-13}, "agreement": "Its first level, at 8.72 eV, is within 1% of ωB97M-V's vertical ionisation energy without its spin–orbit shift. Its peak is 17% above that on Hartree–Fock's levels, and its rate at kT = 3 eV is 28% above theirs."}, "in_ωB97M-V": {"dipole_moment_D": 0.53, "mean_polarisability_Å³": 16.3}, "atoms_in_ωB97X-D3(BJ)_Å": "Rh 0.000 0.000 0.000; C 0.742 -0.237 -1.986; H 1.729 0.236 -2.084; H 0.839 -1.303 -2.233; H 0.058 0.229 -2.708; C -1.551 -0.991 -0.683; O -2.414 -1.570 -1.146; C 1.617 -0.991 0.504; O 2.571 -1.571 0.723; C 0.140 1.919 -0.395; O 0.246 3.012 -0.689; C -0.682 0.213 1.825; O -1.078 0.336 2.881", "run_times": ["ωB97X-D3(BJ) relaxations of a neutral species, with its vibrations, and its single points in four functionals and with spin–orbit coupling, and its ions at that structure, its Hartree–Fock orbitals and its dipole in small fields, in PySCF (13 atoms): 1,570 s on 8 vCPUs (AMD EPYC).", "ωB97X-D3(BJ) single points of a neutral and its cation, with the neutral's Hartree–Fock orbitals and G0W0 levels, in PySCF (13 atoms): 281 s on 8 vCPUs (AMD EPYC)."]}